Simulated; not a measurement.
{"formula": "NaTlCl4", "space_group": "I4_1/a", "property": "spin–orbit splittings at the band edges", "method": {"name": "r²SCAN with spin–orbit coupling", "program": "dft", "known_error": "In our tests on 11 semiconductors with no atom heavier than tellurium, r²SCAN's split-off energies were typically 5% under the measured ones (in Carrier and Wei, arXiv:cond-mat/0403409), while its gaps are usually too narrow, and its spin splittings have had only one test against measurement (Sakano et al., arXiv:1205.3005)."}, "notes": ["The bands, and so the gap, were made self-consistent with spin–orbit coupling, with no atom moved.", "The crystal has an inversion, which with time reversal keeps every level twofold, so no band's spins are split.", "The remaining notes are on the crystal's structure and ground state.", "The gap of a halide in r²SCAN+rVV10 is typically 25 to 35% too narrow, by our tests."], "caution": "The crystal's structure or ground state is in some doubt; see the notes after the results.", "structure": {"origin_choice": 2, "cell": {"a": 6.544, "c": 14.492}, "sites": [["Na", "4a", 0, 0.25, 0.125], ["Tl", "4b", 0, 0.25, 0.625], ["Cl", "16f", 0.1907, 0.0132, 0.2887]], "relaxed_in": "r²SCAN+rVV10", "starting_structure": "a calculated one from the Alexandria database"}, "values": {"r²SCAN_gap_without_the_coupling_eV": 2.47, "r²SCAN_gap_with_the_coupling_eV": 2.46, "valence_top_at": "Γ", "conduction_bottom_at": "Γ", "valence_spin_splitting_meV": 0, "valence_spin_splitting_coefficient_α_eV_Å": 0, "conduction_spin_splitting_meV": 0, "conduction_spin_splitting_coefficient_α_eV_Å": 0}, "ground_state": {"method": "r²SCAN+rVV10", "program": "dft", "energy_above_hull_meV_per_atom": 10, "magnetic_order": "none"}, "notes_on_the_results": {"notes": ["Without the coupling, neither edge is a threefold level that lies clear of the other bands, so no split-off energy is given.", "The remaining notes are on the crystal's structure and ground state.", "Learned potentials relaxed some other structures of this formula and put them higher, and DFT didn't calculate them, so one may still be lower."]}, "run_times": {"this_property": ["r²SCAN single point, 2 runs (12 atoms): 11 s (32 k-points) and 20 s (128 k-points) on 4 vCPUs (Intel Xeon).", "r²SCAN single point with band energies, 2 runs (12 atoms, 32 k-points): 9 s (bands at 3 k-points) and 22 s (bands at 49 k-points) on 4 vCPUs (Intel Xeon).", "r²SCAN+SOC single point with band energies (12 atoms, 32 k-points, with a search for the band edges over many further k-points): 6 s on 16 vCPUs (AMD EPYC).", "Together these used 5.7 vCPU-minutes."]}}